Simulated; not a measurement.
{"step": "H2O* → OH* + H*", "covered_by": "acac*, 3 in the cell, or 1.8 a nm²", "abbreviations": {"acac": "acetylacetonate, C5H7O2"}, "face": "Mo(321)", "about": "Part of a network of reactions for the thermal atomic layer deposition of Mo on itself. The slab was cut from the crystal at rev-vdW-DF2's lattice (a = 3.149 Å), and is 8.2 Å thick, with its lowest 45% of atoms held. It has narrow (110) terraces, between close-packed steps. In rev-vdW-DF2's tests of this slab with Cl, CO and an adatom, a finer k-mesh than the energies' moved an energy of adsorption by up to 0.02 eV (0.9%), a wider cell (where the site was the same) by 0.010 eV (0.5%), and more held layers by 0.007 eV (0.4%), where the percentages are of those energies' mean size.", "method": "Plane-wave PAW DFT in our DFT code. rev-vdW-DF2 made the structures and vibrations, from starts that learned potentials proposed, and r²SCAN+rVV10, optB88-vdW and RPBE are single points on those structures. optB88-vdW is close kin to rev-vdW-DF2, so their agreement shows little. RPBE has no dispersion, so it binds large fragments too weakly, to the slab and to each other. A star marks what is adsorbed. Energies are electronic, with no zero-point energy unless they say so. PET-MAD ran with D3 dispersion. The slab is Mo99, with its lowest 45 atoms held, in a cell of 1.67 nm² by 27.5 Å, with a dipole correction. Its k-mesh is 2×2 shifted for structures and 2×2 shifted for energies, which are extrapolated from a Gaussian smearing of 0.2 eV. Each energy had a search for lower electronic states. rev-vdW-DF2's also tested for a magnet, and the other methods have spin only where it found one. In a bond or a structure the slab's atoms are marked (s) and the layer's (l), and z is from the slab's highest atom under the layer alone. Atoms count as bonded within 1.22 times the sum of their covalent radii plus 0.1 Å, and hollows of different stacking aren't told apart. Wavenumbers are with the slab held still, so by the reduced mass the stretch of a bond to one of its atoms is too low, by up to about half where that atom is much the lighter. The layer is held still too, so the stretch of a heavy atom's bond to one of its light atoms can be several times too low. The layer's copies are spectators, and whatever the equation names is added to them. Every structure has that same count, which stay whole on the slab but are arranged anew, and its energy is taken against the layer alone, as its own search arranged it, which needn't be the lowest way. What is added can squeeze the spectators into the rest of a small cell, which can cost more than on a wide face at this coverage. Only a metal atom that is added, bare or in a complex, may bond to spectators, and not if one of its ligands is their like. Any other bond to one counts as another species, and so as another step. Whether such a layer would form, or last at a process's temperature, isn't tested here. Each reactant and product is at its lowest found, in a cell of its own with the whole layer.", "the_layer_alone_in_rev-vdW-DF2": {"copies_by_their_bonds": {"C to 1 Mo; C to 2 Mo (×2); O to 2 Mo (×2)": 2, "O to 2 Mo (×2)": 1}}, "search": "The learned potential PET-MAD began 18 scans and 40 guesses with the bonds half made, tried tops in 96 further arrangements of the spectators, and refined the lowest. DFT tried 2 of its lowest paths, and a lower one may exist. Moves between sites, of the spectators too, are taken to be faster than the step.", "known_errors": ["Against 15 barriers of small molecules on Ru, Rh, Ir and NiAl, derived from measurements (three are those of functionals that match molecular beams, one of them RPBE), the mean absolute error was 0.41 eV (46% of the mean size) in rev-vdW-DF2, 0.50 (55%) in r²SCAN+rVV10, 0.35 (39%) in optB88-vdW and 0.16 (18%) in RPBE. On average rev-vdW-DF2 put the 7 from the gas 0.56 eV (77%) too low, the 5 splittings on the surface 0.29 eV (31%) too low and the 3 recombinations 0.28 eV (22%) too high. In rev-vdW-DF2, 29 differences between them of over 0.2 eV (0.87 on average) were 58% off, and 86% had the right sign. So rev-vdW-DF2 missed our pass mark (0.2 eV and 25%, with differences under 50% off and 85% right in sign). RPBE met it. Trends between faces are barely tested. No measured case had a halogen, a precursor or a large ligand, or was on Mo or a silicide.", "That check is of clean faces. Among spectators only two values were checked, water's binding among O on Ru and CO's barrier to burning among O on Rh (with 0.44 of a layer, against the measured 0.5), and the mean absolute error was 0.18 eV (20% of the mean size) in rev-vdW-DF2, 0.33 (37%) in r²SCAN+rVV10, 0.18 (21%) in optB88-vdW and 0.27 (30%) in RPBE. These are too few for a pass.", "A lower arrangement may exist. A fragment that is no step's reactant has seldom had such a start.", "Of 161 random states and tops on covered faces, a search twice as long from another seed found one lower by over 0.1 eV for 29 (18%), by 1.12 eV at most, and only a higher one for 25. It found one for 1 of the 2 that had none.", "In 14 random cases with no spin in the narrower cells, VASP's r²SCAN+rVV10 gave the saddles' heights over their two ends within 0.008 eV of this program's on average (1.0% of their mean size), and 0.04 eV at worst."], "outcome": "The top is a saddle that was converged on DFT's forces, with a negative curvature along its mode. DFT relaxations from its two sides gave the structures before and after it. Those could stop at 0.05 eV/Å, so either may be a shelf and no true minimum.", "top_above_the_reactants_eV": {"covered": {"rev-vdW-DF2": 0.39, "r²SCAN+rVV10": 0.32, "optB88-vdW": 0.5, "RPBE": 0.6, "range": "0.28 eV, 62% of their mean size (0.18 eV without RPBE)"}, "clean": {"rev-vdW-DF2": 0.36, "r²SCAN+rVV10": 0.39, "optB88-vdW": 0.38, "RPBE": 0.54}}, "top_above_the_free_molecule_eV": {"covered": {"rev-vdW-DF2": -0.45, "r²SCAN+rVV10": -0.63, "optB88-vdW": -0.24, "RPBE": 0.65, "range": "1.28 eV, 260% of their mean size (0.39 eV without RPBE)", "signs": "differ, but only by RPBE's"}, "clean": {"rev-vdW-DF2": -0.49, "r²SCAN+rVV10": -0.58, "optB88-vdW": -0.47, "RPBE": 0.07}}, "top_above_the_products_eV": {"covered": {"rev-vdW-DF2": 2.28, "r²SCAN+rVV10": 2.46, "optB88-vdW": 2.35, "RPBE": 2.29, "range": "0.18 eV, 8% of their mean size (0.18 eV without RPBE)"}, "clean": {"rev-vdW-DF2": 2.08, "r²SCAN+rVV10": 2.3, "optB88-vdW": 2.15, "RPBE": 2.2}}, "reaction_energy_eV": {"covered": {"rev-vdW-DF2": -1.89, "r²SCAN+rVV10": -2.14, "optB88-vdW": -1.85, "RPBE": -1.69, "range": "0.45 eV, 24% of their mean size (0.29 eV without RPBE)", "signs": "agree"}, "clean": {"rev-vdW-DF2": -1.72, "r²SCAN+rVV10": -1.91, "optB88-vdW": -1.76, "RPBE": -1.67}}, "rise_of_the_top_from_the_clean_face_eV": {"rev-vdW-DF2": 0.05, "r²SCAN+rVV10": -0.05, "optB88-vdW": 0.23, "RPBE": 0.58, "range": "0.63 eV, 277% of their mean size (0.28 eV without RPBE)", "signs": "differ"}, "rates": {"about": "By transition-state theory, at kT/h over the highest in free energy of the top and the two sides, with no tunnelling, diffusion or count of equivalent paths. Where two fragments meet, a constant is per site, and is to be multiplied by both coverages. The adsorbate's atoms vibrate harmonically on a rigid slab, with imaginary modes and those under 50 cm⁻¹ raised to that, which understates the entropy of what is loosely bound. They leave out the layer's own vibrations and the entropy of its arrangements.", "°C": [200, 300, 400], "forward": {"rev-vdW-DF2_zero_point_change_to_the_top_eV": -0.23, "rev-vdW-DF2_prefactor_over_the_top_at_300_°C_per_s": "8.6e+12", "log10_rate_constant_per_s": {"rev-vdW-DF2": [11.2, 11.6, 11.8], "r²SCAN+rVV10": [11.9, 12.1, 12.3], "optB88-vdW": [10.0, 10.6, 11.0], "RPBE": [8.9, 9.7, 10.3], "range": [3.0, 2.4, 2.0], "range_without_RPBE": [1.9, 1.5, 1.3]}}, "backward": {"rev-vdW-DF2_zero_point_change_to_the_top_eV": -0.11, "rev-vdW-DF2_prefactor_over_the_top_at_300_°C_per_s": "1.7e+13", "log10_rate_constant_per_s": {"rev-vdW-DF2": [-10.0, -5.9, -3.0], "r²SCAN+rVV10": [-12.0, -7.5, -4.3], "optB88-vdW": [-10.8, -6.5, -3.5], "RPBE": [-10.2, -6.0, -3.1], "range": [2.0, 1.6, 1.3], "range_without_RPBE": [2.0, 1.6, 1.3]}}, "from_the_gas": {"about": "Of an ideal gas that is trapped at every collision, and then either leaves or takes this step, on 15 sites a nm². It assumes a free way to where the path begins, which may be a ready hole in the layer, so the real chance may be orders of magnitude lower.", "collisions_per_site_and_s_at_10_Pa": [19000.0, 17000.0, 16000.0], "log10_chance_per_collision_if_the_way_in_is_free": {"rev-vdW-DF2": [0.0, 0.0, 0.0], "r²SCAN+rVV10": [0.0, 0.0, 0.0], "optB88-vdW": [0.0, -0.1, -0.2], "RPBE": [-8.3, -7.2, -6.4], "range": [8.3, 7.2, 6.4], "range_without_RPBE": [0.0, 0.1, 0.2]}}}, "in_rev-vdW-DF2": {"apart": {"H2O*": "O to 1 Mo", "H*": "H to 2 Mo", "OH*": "O to 2 Mo"}, "along_the_path": {"before": {"eV_against_the_top_on_the_structures_mesh": -0.29, "parting_O1–H2_Å": 0.99, "bonded": "O to 2 Mo"}, "top": {"eV_against_the_top_on_the_structures_mesh": 0.0, "parting_O1–H2_Å": 1.22, "bonded": "O to 2 Mo"}, "after": {"eV_against_the_top_on_the_structures_mesh": -1.98, "parting_O1–H2_Å": 2.84, "bonded": "O to 2 Mo; H to 3 Mo"}}, "at_the_top": {"bonds_to_the_slab_Å": {"O1–Mo(s)": [2.23, 2.29]}, "own_bonds_Å": {"O1–H2": 1.22, "O1–H3": 0.98}, "bader_charge_e": -0.35, "bader_charges_e": {"O1": -1.16, "H2": 0.24, "H3": 0.57}, "work_function_eV": {"the_layer_alone": 3.99, "with_it": 3.84}, "wavenumbers_cm-1": "1265i 156 176 337 355 487 547 1210 3527", "to_the_nearest_spectators_Å": ["H2–H(l) 2.17", "O1–O(l) 2.99", "O1–O(l) 3.16"], "structure_Å": "O1 0.00 0.00 1.47; H2 -0.43 0.64 0.52; H3 -0.10 0.32 2.39; Mo(s) -0.73 -1.54 -0.06; Mo(s) 1.66 0.01 -0.02; H(l) -1.33 2.24 1.66; O(l) 2.94 0.50 1.56; O(l) -1.68 -2.67 1.47"}}, "notes": ["Some of the clean face's values are from a cell of another width."], "doubts": ["The barrier to getting through the layer from the gas has no estimate here, and may be what limits this step."], "run_times": ["a search for a fragment's layers with the learned potential PET-MAD (225 atoms): 10,186 s on 16 vCPUs (AMD EPYC).", "anneals by molecular dynamics, and relaxations with a learned potential, and not DFT (141 atoms): 88 s on one shared H100.", "relaxations with a learned potential, and not DFT (141 atoms): 3 s on one shared H100.", "rev-vdW-DF2 relaxation of a slab in our DFT code, 5 runs (141 atoms): 270 to 984 s each on 16 vCPUs (AMD EPYC, Intel Xeon).", "rev-vdW-DF2 single point on a slab in our DFT code, with a search for lower electronic states, 6 runs (141 to 144 atoms): 96 to 955 s each on 16 vCPUs (AMD EPYC, Intel Xeon).", "a search for a fragment's poses with the learned potential PET-MAD (102 atoms): 138 s on 16 vCPUs (AMD EPYC).", "a search for a step's saddles with the learned potential PET-MAD, 2 runs (102 to 144 atoms): 1,411 to 2,382 s each on 16 vCPUs (Intel Xeon).", "a search for a fragment's poses among spectators with the learned potential PET-MAD (144 atoms): 678 s on 16 vCPUs (AMD EPYC).", "rev-vdW-DF2 search for a saddle and its ends in our DFT code, with the learned potential PET-MAD choosing the steps (144 atoms): 1,724 s on 16 vCPUs (AMD EPYC).", "r²SCAN+rVV10 single point on a slab in our DFT code, with a search for lower electronic states, 3 runs (141 to 144 atoms): 347 to 466 s each on 16 vCPUs (AMD EPYC, Intel Xeon).", "optB88-vdW single point on a slab in our DFT code, with a search for lower electronic states, 3 runs (141 to 144 atoms): 115 to 267 s each on 16 vCPUs (AMD EPYC, Intel Xeon).", "RPBE single point on a slab in our DFT code, with a search for lower electronic states, 3 runs (141 to 144 atoms): 74 to 192 s each on 16 vCPUs (AMD EPYC, Intel Xeon).", "rev-vdW-DF2 force constants of an adsorbate by finite differences in our DFT code (144 atoms): 889 s on 16 vCPUs (Intel Xeon)."]}